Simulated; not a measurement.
{"formula": "Sr2FeH6", "space_group": "Fm-3m", "property": "band gap under pressure", "method": {"name": "r²SCAN, from cells of slightly less and more volume with the shape and atoms relaxed, at 0 K", "program": "dft", "known_error": "In our tests of r²SCAN on nine mostly stiff crystals without moments, the gap's dE/d ln V was on average 1.0 eV from the measured one and its dE/dP 7 meV per GPa, though a soft crystal's error per GPa can be many times that."}, "notes": ["The remaining notes are on the crystal's structure and ground state.", "The gap in r²SCAN is typically 20 to 30% too narrow, by our tests."], "caution": "Some of these results are doubtful; see the notes after them.", "values": {"gap_slope_with_pressure_meV_per_GPa": 11.3, "gap_slope_with_log_volume_eV": -0.62, "least_direct_gap_slope_with_log_volume_eV": -1.04, "hydrostatic_bulk_modulus_GPa": 55.0}, "structure": {"cell": {"a": 7.403}, "sites": [["Sr", "8c", 0.25, 0.25, 0.25], ["Fe", "4a", 0, 0, 0], ["H", "24e", 0.218, 0, 0]], "relaxed_in": "r²SCAN", "starting_structure": "a calculated one from the Materials Project"}, "ground_state": {"method": "r²SCAN", "program": "dft", "energy_above_hull_meV_per_atom": 0, "band_gap_eV": 1.86, "magnetic_order": "none"}, "notes_on_the_results": {"notes": ["With 2% less and more volume (steps of 0.02 in ln V), and the shape and atoms relaxed, the pressure changes by +1.14 and −1.06 GPa, which is a bulk modulus of 55.0 GPa.", "The r²SCAN gap changes by +12 meV when squeezed and by −13 meV when stretched, so dE/d ln V is −0.62 eV and dE/dP is 11.3 meV per GPa.", "The least direct gap changes by +21 meV when squeezed and by −21 meV when stretched, so its dE/d ln V is −1.04 eV and its dE/dP is 18.9 meV per GPa.", "A slope of under 1 eV in the volume is within the method's error, so even its sign is unsure."]}, "run_times": {"this_property": ["r²SCAN relaxation in a fixed cell, 3 runs (9 atoms, 7×7×7 k-mesh): from 6 s (1 step) to 9 s (3 steps) on 4 vCPUs (AMD EPYC), summing to 23 s.", "r²SCAN single point with band energies, 3 runs (9 atoms, 5×5×5 k-mesh, bands at 21 k-points): 5 s each on 4 vCPUs (AMD EPYC), summing to 15 s.", "Together these used 2.5 vCPU-minutes."]}}